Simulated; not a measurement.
{"material": "bilayer NbMoS₄", "family": "van der Waals bilayers", "design": {"layer": "NbMoS4"}, "joint": "bilayer NbMoS₄", "method": "Two layers in vacuum, at 0 K, with their atoms and lattice relaxed in r²SCAN+rVV10 (PAW, 500 eV, and 700 eV for the lattice). They are also pressed up to 1.2 Å closer and relaxed again, and the lower minimum is kept. Stiffnesses are those between the layers' centres of mass, with each plane of atoms free to move as a whole, and that for shear is the mean of two directions. The parted layers keep the joint's lattice. Where a crystal has two unlike gaps that alternate, only one is calculated. Band gaps are found on a k-mesh, where any spin–orbit shift is r²SCAN's, and any shift to HSE06 is interpolated from a mesh that may be coarser. Energies and forces have no spin–orbit coupling or dipole correction. No other stacking, magnetic order or charge-density wave is sought.", "check_against_measurements": {"summary": "Against the shear modes of few-layer graphene, hBN and 18 stacks of chalcogenides, measured by Raman scattering or pump and probe, the mean shear stiffness was 38% off in a change between two of them, and it met the check's bar only without Bi₂Te₃ (Zhao et al., 2014), which had been set aside beforehand. It was too low in every case, and by 26 to 62% in the tellurides, among them MnBi₂Te₄ (Bartram et al., 2022), the only magnet or ternary, and one crystal's softer direction was threefold off (Froehlicher et al., 2017). Against breathing modes the normal stiffness was too low in 17 of 20 crystals, and most of its error is from Bi₂Te₃ and MnBi₂Te₄, whose measurements others contradict. The gap was 0.15 Å wider on average than 26 bulk crystals' (Crystallography Open Database), or 0.08 Å without the four whose outermost atoms are pnictogens. The work of separation missed its bar, and at 0.19 J/m² off in a change did no better than predicting none.", "properties": {"shear stiffness": {"bar": "met", "least_change_taken_as_resolved": "40%"}, "normal stiffness": {"bar": "missed, with an error in a change of 76% on all 20 crystals, against a bar of 28%, and 104% for predicting no change", "least_change_taken_as_resolved": "80%"}, "gap between the layers": {"bar": "missed, with an error in a change of 0.33 Å, against a bar of 0.15, and 0.64 for predicting no change", "least_change_taken_as_resolved": "0.35 Å"}}, "failed": {"work of separation": "an error in a change of 0.19 J/m², against a bar of 0.10 and 0.19 for predicting no change"}}, "start": "The layers began as they lie in a library's structure of the crystal, which a learned potential had relaxed. The library doesn't list that structure as measured. Their gap began at 3.44 Å. Once relaxed, they were pressed 1.2 Å closer and relaxed again, which led to the same energy, within 0.002 J/m².", "spins": "The calculation has no spin polarisation.", "k_mesh": [17, 10], "values": {"normal_stiffness_GPa_per_nm": 85.5, "breathing_mode_per_cm": 41.2, "breathing_mode_share_of_rigid_motion": 1.0, "shear_stiffness_GPa_per_nm": 22.8, "shear_modes_per_cm": [21.0, 21.5], "gap_between_outermost_nuclei_angstrom": 2.946, "nearest_atoms": "S–S", "nearest_distance_angstrom": 3.51, "work_of_separation_J_per_m2": 0.382, "rigid_pull_angstrom_and_J_per_m2": [[-0.3595, 0.0854], [-0.1795, 0.0174], [0.0005, 0.0], [0.1805, 0.0119], [0.3605, 0.0392], [0.5405, 0.073], [0.7205, 0.1081], [0.9005, 0.1415], [1.0805, 0.172]], "one_layer_as_it_lies_in_the_joint": {"method": "r²SCAN+rVV10 without spin–orbit coupling", "band_gap_eV": 0}, "bilayer": {"method": "r²SCAN+rVV10 without spin–orbit coupling", "band_gap_eV": 0}}, "structure_before_relaxing": {"lattice_angstrom": [[3.272, 0.0, 0.0], [0.0, 5.6601, 0.0], [0.0, 0.0, 25.92]], "symbols": ["Nb", "S", "Mo", "S", "S", "S", "Nb", "S", "Mo", "S", "S", "S"], "positions_angstrom": [[1.636, 2.834, 9.669], [0.0, 3.805, 8.1], [0.0, 5.654, 9.666], [1.636, 0.911, 11.209], [0.0, 3.807, 11.238], [1.636, 0.913, 8.124], [1.636, 0.944, 16.251], [0.0, 1.914, 14.682], [0.0, 3.763, 16.248], [1.636, 4.681, 17.79], [0.0, 1.917, 17.82], [1.636, 4.682, 14.705]], "layer": [0, 0, 0, 0, 0, 0, 1, 1, 1, 1, 1, 1]}, "structure": {"lattice_angstrom": [[3.2694, 0.0, 0.0], [0.0, 5.6659, 0.0], [0.0, 0.0, 25.92]], "symbols": ["Nb", "S", "Mo", "S", "S", "S", "Nb", "S", "Mo", "S", "S", "S"], "positions_angstrom": [[1.635, 2.868, 9.933], [0.0, 3.811, 8.371], [0.0, 5.655, 9.936], [1.635, 0.923, 11.455], [0.0, 3.809, 11.487], [1.635, 0.921, 8.406], [1.635, 0.96, 15.991], [0.0, 1.901, 14.433], [0.0, 3.748, 15.985], [1.635, 4.679, 17.514], [0.0, 1.905, 17.548], [1.635, 4.683, 14.465]], "layer": [0, 0, 0, 0, 0, 0, 1, 1, 1, 1, 1, 1]}, "run_times": ["r²SCAN+rVV10 relaxation of the lattice in the DFT code, 2 runs (12 atoms): 189 to 394 s each on 16 vCPUs (AMD EPYC, Intel Xeon).", "r²SCAN+rVV10 relaxation (12 atoms): 22 s on 16 vCPUs (Intel Xeon).", "r²SCAN+rVV10 relaxation, 2 runs (6 atoms): 61 s each on 4 vCPUs (AMD EPYC).", "r²SCAN+rVV10 single points, 6 runs (12 atoms): 75 to 356 s each on 16 vCPUs (AMD EPYC, Intel Xeon).", "r²SCAN+rVV10 band edges, 2 runs (6 to 12 atoms): 7 to 20 s each on 16 vCPUs (AMD EPYC)."]}